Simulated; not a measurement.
{"formula": "GdMg2", "space_group": "Fd-3m", "property": "surface energy and work function", "of": {"face": "(1 0 0)", "terminations": ["2 Mg, with Gd at 1.07 Å beneath it as cut", "Gd, with 2 Mg at 1.08 Å beneath it as cut"]}, "method": {"name": "r²SCAN on a slab", "program": "dft", "known_error": "In our r²SCAN tests on four faces of Fe and Ni, work functions were 0.25 to 1.0 eV too low, and Fe's mean surface energy matched measurement; other magnets' are untested."}, "notes": ["The slab was started in the crystal's magnetic order, and no other was tried at the face.", "The surface stress is rough: in our test on one face of a metal, it went from 0.8 to 1.9 N/m with the mesh and the thickness.", "The moments are sizes, for each element's outermost atoms, however deep those lie. Each is within a sphere whose radius is about 0.4 of its atom's shortest bond, so a change in that bond at the face changes the value by that alone.", "The cut breaks 27.0 Gd–Mg (3.56 to 3.58 Å), 10.8 Mg–Mg (3.04 Å) and 5.4 Gd–Gd (3.71 to 3.73 Å) bonds per nm², for the two new faces together.", "The slab's two sides differ, so its energy and stress are their means, and any pair of numbers is in the order of the terminations.", "The slab is bare and stoichiometric. A learned potential (PET-OMat, with Tb for Gd) chose its cut and starting positions, from which r²SCAN relaxed it, with its middle held. A reconstruction may have been missed, and no other thickness was tried.", "The remaining notes are on the crystal's structure and ground state.", "r²SCAN can choose the wrong magnetic order in a metal."], "caution": "The crystal's structure or ground state is in some doubt; see the notes after the results.", "structure": {"origin_choice": 2, "cell": {"a": 8.599}, "sites": [["Gd", "8a", 0.125, 0.125, 0.125], ["Mg", "16d", 0.5, 0.5, 0.5]], "relaxed_in": "r²SCAN", "starting_structure": "a measured one from the Crystallography Open Database", "slab": {"atoms": 36, "thickness_A": 12.9, "surface_cell": {"a": 6.07, "b": 12.17, "gamma": 90.0}}}, "values": {"mean_surface_energy_J_per_m2": 0.99, "work_function_eV": [3.54, 2.94], "mean_tensile_surface_stress_averaged_over_directions_N_per_m": 0.4, "outer_atoms_move_out_from_slab_middle_A": [{"Mg": -0.1}, {"Gd": -0.3}], "moment_within_spheres_of_topmost_atoms_μB": [{"Gd": 7.71}, {"Gd": 7.75}], "their_moment_within_spheres_in_the_crystal_μB": [{"Gd": 7.65}, {"Gd": 7.65}]}, "ground_state": {"method": "r²SCAN", "program": "dft", "energy_above_hull_meV_per_atom": 0, "magnetic_order": "antiferromagnetic"}, "notes_on_the_results": {"notes": ["Another cut of this face gives 1.01 J/m².", "The remaining notes are on the crystal's structure and ground state.", "In its magnetic order, a distortion shifts atoms by up to 0.01 Å, which is averaged out in the structure that is given."]}, "run_times": {"this_property": ["The learned potential PET-OMat, first guess at the structure, which DFT may not use (12 atoms): 9 s on 4 vCPUs (Intel Xeon).", "The learned potential PET-OMat, screening and relaxations of candidate slabs, 4 runs (at most 96 atoms): from 37 s (1 face) to 2.0 min (7 faces) on 16 vCPUs (AMD EPYC), summing to 4.3 min.", "r²SCAN relaxation in a fixed cell, 6 runs (spin-polarised, cell with vacuum): from 64 s (24 atoms, 36 k-points, 5 steps) to 4.8 min (48 atoms, 24 k-points, 4 steps) on 16 vCPUs (AMD EPYC), summing to 17 min.", "r²SCAN single point, 10 runs (spin-polarised): from 40 s (12 atoms, 567 k-points) to 6.5 min (48 atoms, 54 k-points, cell with vacuum) on 16 vCPUs (AMD EPYC), summing to 27 min.", "Together these used 13 vCPU-hours.", "These runs were for 6 cuts of its faces together."]}}